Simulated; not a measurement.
{"series": "Core levels of the products of the adsorption of CFx on bare CoSi₂(111), ending in a Si–Co–Si trilayer", "what_changes": "the number of F", "about": "These values are gathered from the members' own records, and the series may have further members that aren't given here. A pair of members is compared in the methods that have both. The methods disagree on it if two put it in opposite orders, each by more than any stated margin, and it's otherwise too close to tell if one is within that margin. Signs are counted likewise. A percentage is null where the mean size is within the margin. Agreement between methods doesn't show that they're right.", "quantities": [{"quantity": "F 1s binding energy from the Fermi level, in eV", "methods_and_checks": ["Plane-wave PAW DFT in VASP 6.6.1, as the difference of total energies with and without a core hole, corrected on a surface for the hole's periodic images. Each functional takes the same structure, which r²SCAN+rVV10 in our DFT code relaxed, mostly from a learned potential's proposal. Each element's binding energies are tied to one measured line, so the functionals' agreement on their size shows little, and it's their changes between members that test them. The runs have a frozen core, and on our test molecules r²SCAN's 2p shifts of Al, Si, P and S were on average 6 to 7% larger than all-electron PySCF's, by up to 0.6 eV, and some metals' were off by as large a share or more. A small shift whose initial- and final-state parts nearly cancel can be off by a larger one. A member with unlike atoms of an element gives the sort that its note names. Unless the quantity names an element, that atom can be of another element from one member to the next, as the one that binds comes first. Outside metals each face has its own zero, its vacuum level, so a change of binding energy between faces includes that of their potentials, and spectra wouldn't show it as it stands. Members can differ in their site and coverage, and their own records have the known errors."], "members": [{"member": "CF", "note": "1s of F, bonded to Si of the surface; its sort is unchecked against measurements", "r²SCAN": 684.91, "RPBE": 684.9, "PBEsol": 684.97}, {"member": "CF2", "note": "1s of F, bonded to Si of the surface; its sort is unchecked against measurements", "r²SCAN": 685.11, "RPBE": 685.09, "PBEsol": 685.15}, {"member": "CF3", "note": "1s of F, bonded to Si of the surface; its sort is unchecked against measurements", "r²SCAN": 684.54, "RPBE": 684.55, "PBEsol": 684.62}], "agreement": {"margin": 0.1, "all methods": {"on_each_member's_sign": {"agree": 3, "disagree": 0}, "on_each_pair's_order": {"agree": 3, "disagree": 0}}, "RPBE against r²SCAN": {"on_each_member's_sign": {"agree": 3, "disagree": 0}, "on_each_pair's_order": {"agree": 3, "disagree": 0}, "mean_difference": -0.00667, "mean_absolute_difference_as_percent_of_the_mean_size": 0.0, "mean_absolute_difference_in_changes_between_members_as_percent_of_their_mean_size": 5.3}, "PBEsol against r²SCAN": {"on_each_member's_sign": {"agree": 3, "disagree": 0}, "on_each_pair's_order": {"agree": 3, "disagree": 0}, "mean_difference": 0.06, "mean_absolute_difference_as_percent_of_the_mean_size": 0.0, "mean_absolute_difference_in_changes_between_members_as_percent_of_their_mean_size": 7.0}}}, {"quantity": "C 1s binding energy from the Fermi level, in eV", "methods_and_checks": ["Plane-wave PAW DFT in VASP 6.6.1, as the difference of total energies with and without a core hole, corrected on a surface for the hole's periodic images. Each functional takes the same structure, which r²SCAN+rVV10 in our DFT code relaxed, mostly from a learned potential's proposal. Each element's binding energies are tied to one measured line, so the functionals' agreement on their size shows little, and it's their changes between members that test them. The runs have a frozen core, and on our test molecules r²SCAN's 2p shifts of Al, Si, P and S were on average 6 to 7% larger than all-electron PySCF's, by up to 0.6 eV, and some metals' were off by as large a share or more. A small shift whose initial- and final-state parts nearly cancel can be off by a larger one. A member with unlike atoms of an element gives the sort that its note names. Unless the quantity names an element, that atom can be of another element from one member to the next, as the one that binds comes first. Outside metals each face has its own zero, its vacuum level, so a change of binding energy between faces includes that of their potentials, and spectra wouldn't show it as it stands. Members can differ in their site and coverage, and their own records have the known errors."], "members": [{"member": "CF", "note": "1s of C, bonded to 4 Si of the surface; its sort is unchecked against measurements", "r²SCAN": 282.57, "RPBE": 282.7, "PBEsol": 282.93}, {"member": "CF2", "note": "1s of C in CF, bonded to F, and to 2 Si and 2 Co of the surface; its sort is unchecked against measurements", "r²SCAN": 284.62, "RPBE": 284.69, "PBEsol": 284.9}, {"member": "CF3", "note": "1s of C in CF2, bonded to 2 F, and to Si and Co of the surface; its sort is unchecked against measurements", "r²SCAN": 286.54, "RPBE": 286.54, "PBEsol": 286.74}], "agreement": {"margin": 0.1, "all methods": {"on_each_member's_sign": {"agree": 3, "disagree": 0}, "on_each_pair's_order": {"agree": 3, "disagree": 0}}, "RPBE against r²SCAN": {"on_each_member's_sign": {"agree": 3, "disagree": 0}, "on_each_pair's_order": {"agree": 3, "disagree": 0}, "mean_difference": 0.0667, "mean_absolute_difference_as_percent_of_the_mean_size": 0.0, "mean_absolute_difference_in_changes_between_members_as_percent_of_their_mean_size": 3.3}, "PBEsol against r²SCAN": {"on_each_member's_sign": {"agree": 3, "disagree": 0}, "on_each_pair's_order": {"agree": 3, "disagree": 0}, "mean_difference": 0.28, "mean_absolute_difference_as_percent_of_the_mean_size": 0.1, "mean_absolute_difference_in_changes_between_members_as_percent_of_their_mean_size": 4.0}}}, {"quantity": "shift from the substrate's own line, of a surface atom that the species has changed, in eV", "methods_and_checks": ["Plane-wave PAW DFT in VASP 6.6.1, as the difference of total energies with and without a core hole, corrected on a surface for the hole's periodic images. Each functional takes the same structure, which r²SCAN+rVV10 in our DFT code relaxed, mostly from a learned potential's proposal. Each element's binding energies are tied to one measured line, so the functionals' agreement on their size shows little, and it's their changes between members that test them. The runs have a frozen core, and on our test molecules r²SCAN's 2p shifts of Al, Si, P and S were on average 6 to 7% larger than all-electron PySCF's, by up to 0.6 eV, and some metals' were off by as large a share or more. A small shift whose initial- and final-state parts nearly cancel can be off by a larger one. A member with unlike atoms of an element gives the sort that its note names. Unless the quantity names an element, that atom can be of another element from one member to the next, as the one that binds comes first. Outside metals each face has its own zero, its vacuum level, so a change of binding energy between faces includes that of their potentials, and spectra wouldn't show it as it stands. Members can differ in their site and coverage, and their own records have the known errors."], "members": [{"member": "CF", "note": "2p3/2 of surface Si bonded to 2 Co and Si, and to F and C of the species; its sort is unchecked against measurements", "r²SCAN": 0.65, "RPBE": 0.58, "PBEsol": 0.57}, {"member": "CF2", "note": "2p3/2 of surface Si bonded to 2 Co and Si, and to F and C of the species; its sort is unchecked against measurements", "r²SCAN": 0.64, "RPBE": 0.56, "PBEsol": 0.54}, {"member": "CF3", "note": "2p3/2 of surface Co bonded to 7 Si, and to C of the species; its sort is unchecked against measurements", "r²SCAN": -0.03, "RPBE": -0.04, "PBEsol": -0.02}], "agreement": {"margin": 0.1, "all methods": {"on_each_member's_sign": {"agree": 2, "disagree": 0, "too_close_to_tell": 1}, "on_each_pair's_order": {"agree": 2, "disagree": 0, "too_close_to_tell": 1}}, "RPBE against r²SCAN": {"on_each_member's_sign": {"agree": 2, "disagree": 0, "too_close_to_tell": 1}, "on_each_pair's_order": {"agree": 2, "disagree": 0, "too_close_to_tell": 1}, "mean_difference": -0.0533, "mean_absolute_difference_as_percent_of_the_mean_size": 12.1, "mean_absolute_difference_in_changes_between_members_as_percent_of_their_mean_size": 10.3}, "PBEsol against r²SCAN": {"on_each_member's_sign": {"agree": 2, "disagree": 0, "too_close_to_tell": 1}, "on_each_pair's_order": {"agree": 2, "disagree": 0, "too_close_to_tell": 1}, "mean_difference": -0.0567, "mean_absolute_difference_as_percent_of_the_mean_size": 14.4, "mean_absolute_difference_in_changes_between_members_as_percent_of_their_mean_size": 16.2}}}]}